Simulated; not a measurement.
{"formula": "TiVO4", "space_group": "I4_1md", "property": "dielectric response", "method": {"name": "r²SCAN+U (U = 1.4 eV on Ti and 1 eV on V) finite displacements for the vibrations and the Born charges, by forces and Berry phases, and HSE06 perturbation theory for the electronic permittivity, at 0 K, in its magnetic order", "program": "dft", "known_error": "In our tests of this method on magnetic insulators in which HSE06 gave a value, most of them with a U, the electronic permittivity was typically 5% from the measured one (12 crystals, whose mean errors reached 10%), and the static one typically 7% (15, many measured at room temperature, whose mean errors reached 21%)."}, "notes": ["Perturbation theory here doesn't take r²SCAN with spin, so the electronic permittivity is HSE06's, on the same structure.", "The indices and the reflectance, at normal incidence, hold well below the gap and above the vibrations, and the polarisability is by Clausius and Mossotti's relation. A single permittivity is a mean over directions, and the single index and the reflectance follow from the mean electronic permittivity. The principal indices are listed lowest first, and the birefringence is their spread.", "Tensors have x along a and y in the plane of a and b, and a Born tensor is that of the atom at its site's listed position, with a row for each direction of the field. An element's sites are numbered in the structure's order.", "The listed frequencies are harmonic, at Γ and transverse, with each degenerate set given once, and a negative one is imaginary. Stability away from Γ wasn't calculated.", "The remaining notes are on the crystal's structure and ground state.", "r²SCAN+U can choose the wrong magnetic order, or give one to a crystal that really has none.", "A U can give moments to a compound with one d electron that really has none, as it does the metal SrVO₃, and VO₂, whose ions really pair."], "caution": "Some of these results are doubtful; see the notes after them.", "structure": {"cell": {"a": 6.401, "c": 5.936}, "sites": [["Ti", "4a", 0, 0, 0], ["V", "4a", 0, 0, 0.4961], ["O", "8b", 0, 0.1953, 0.2466], ["O", "8b", 0, 0.2046, 0.7482]], "relaxed_in": "r²SCAN+U (U = 1.4 eV on Ti and 1 eV on V)", "starting_structure": "a calculated one from the Alexandria database"}, "values": {"static_permittivity": null, "electronic_permittivity": 6.84, "ionic_permittivity": null, "refractive_index": 2.61, "principal_refractive_indices": [2.603, 2.603, 2.637], "birefringence": 0.034, "reflectance_below_the_gap": 0.2, "electronic_polarisability_Å3_per_formula_unit": 9.59, "static_permittivity_tensor": null, "electronic_permittivity_tensor": [[6.78, 0, 0], [0, 6.78, 0], [0, 0, 6.96]], "born_charges_e": [{"site": "Ti", "mean": 6.93, "tensor": [[7.44, 0, 0], [0, 5.82, 0], [0, 0, 7.52]]}, {"site": "V", "mean": 6.55, "tensor": [[8.56, 0, 0], [0, 5.08, 0], [0, 0, 6.02]]}, {"site": "O1", "mean": -3.23, "tensor": [[-1.4, 0, 0], [0, -4.83, -0.09], [0, 0.01, -3.46]]}, {"site": "O2", "mean": -3.51, "tensor": [[-1.46, 0, 0], [0, -5.76, 0.22], [0, -0.04, -3.31]]}], "infrared_active_frequencies_cm-1": [-38, 152, 173, 186, 276, 386, 401, 430, 446, 460, 490, 523, 575, 698], "permittivity_that_each_adds": null, "other_optical_frequencies_cm-1": [132, 149, 292, 293, 395, 428, 442, 446, 703, 819], "highest_polar_longitudinal_frequency_cm-1": 868}, "ground_state": {"method": "r²SCAN+U", "program": "dft", "energy_above_hull_meV_per_atom": 21, "magnetic_order": "ferromagnetic", "kind_of_order_is_decided_in_this_method": false}, "notes_on_the_results": {"notes": ["The static permittivity is too unsure to count as a result. A polar vibration, at 38i cm⁻¹, is too near zero to tell whether the crystal would distort, since for such a vibration a real frequency under 54 cm⁻¹ can't be told from an imaginary one. From the electrons and the real vibrations alone, the static permittivity would be 28.7 in the plane of a and b and 165 along c, with a mean of 74.1. That leaves out a polar vibration that came out imaginary or at zero, so a real crystal's value may be far higher for a field along that vibration's dipole.", "The lowest optical vibration's kinetic energy is 49% O, 34% Ti and 17% V, and the highest one's 100% O.", "By site, the lowest vibration's kinetic energy is 34% Ti, 34% O2, 17% V and 15% O1.", "Where the gap without exact exchange is narrow or closed, as it is here, HSE06's electronic permittivity can be far off.", "For comparison, the crystal was relaxed again and calculated wholly in PBEsol, with a U of 2.4 eV on V. Its volume there is 0.8% smaller. Its gap on the k-mesh is then 0.68 eV. That gives a mean electronic permittivity of 9.36 and no firm static one, with the lowest vibration at 75i cm⁻¹. That relaxation, and any run in PBEsol with phonons or Berry phases, count in this record's times, but not in its values.", "The remaining notes are on the crystal's structure and ground state.", "Another structure of this formula, one from Alexandria in space group C2/m, lies 16 meV per atom below the crystal.", "The magnetic order is undecided, since the lowest states are too close to rank with confidence.", "The gap depends on the order: in r²SCAN+U and on the same k-points, another state, with opposed spins and no net moment, has a gap that is 0.22 eV wider."]}, "run_times": {"this_property": ["r²SCAN+U finite-difference Γ-point phonons with their ground state, 2 runs (12 atoms, spin-polarised): 4.0 min (7×7×7 k-mesh) and 9.5 min (11×11×11 k-mesh) on 16 vCPUs (AMD EPYC).", "r²SCAN+U single point with Berry-phase polarisation, 5 runs (12 atoms, 7×7×7 k-mesh, spin-polarised): 33 to 37 s each on 4 vCPUs (AMD EPYC), summing to 2.9 min.", "r²SCAN+U single point with Berry-phase polarisation, 10 runs (12 atoms, 7×7×7 k-mesh, spin-polarised): 22 to 40 s each on 16 vCPUs (AMD EPYC), summing to 4.9 min.", "HSE06 single point (12 atoms, 4×4×4 k-mesh, spin-polarised): 55 s on 16 vCPUs (AMD EPYC).", "HSE06 DFPT permittivity and Born charges with their ground state (12 atoms, 4×4×4 k-mesh, further k-points of its own for the field's response, spin-polarised): 3.6 min on 16 vCPUs (AMD EPYC).", "PBEsol+U single point, 6 runs (12 atoms, spin-polarised): from 7 s (72 k-points) to 21 s (360 k-points) on 4 vCPUs (AMD EPYC), summing to 71 s.", "PBEsol+U search for the lowest filling of the orbitals, 2 runs (12 atoms, 3×3×3 k-mesh, spin-polarised, light settings): 5 to 26 s each on 4 vCPUs (AMD EPYC).", "PBEsol+U relaxation (12 atoms, 192 k-points, spin-polarised, 7 steps): 39 s on 4 vCPUs (AMD EPYC).", "PBEsol+U single point with band energies, 2 runs (12 atoms, 7×7×7 k-mesh, spin-polarised): 14 s (bands at 9 k-points) and 35 s (bands at 96 k-points) on 4 vCPUs (AMD EPYC).", "PBEsol+U DFPT Γ-point phonons, permittivity and Born charges with their ground state (12 atoms, 7×7×7 k-mesh, further k-points of its own for the field's response, spin-polarised): 94 s on 16 vCPUs (AMD EPYC).", "Together these used 6.9 vCPU-hours."]}}